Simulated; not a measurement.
{"molecule": "Re(OH)", "what": "The cross section and rate for the ionisation of hydroxorhenium by electrons, with its polarisability, in the gas", "formula": "HORe", "ligands": {"OH": "hydroxo"}, "about": "Each species is calculated as one molecule in vacuum, in its lowest form found. Molecules are chosen to fill series, and some have never been made.", "series": ["The ions of M(OH), in the gas", "The ions of ReX, in the gas", "The ions of ReOₙ(OH), in the gas", "The ions of Re(OH)ₙ, in the gas"], "method": {"structure": "The lowest form found of the neutral, a quintet, from starts that the learned potential OrbMol-v2 proposed. It was relaxed in ωB97X-D3(BJ), in PySCF.", "cross_section": "The binary-encounter-Bethe (BEB) model of Kim and Rudd (Phys. Rev. A 50, 3954), a formula with no fitted constant, on the binding and kinetic energies of Hartree–Fock orbitals from PySCF 2.15.1. Those are in def2-TZVP. The level with the largest share (86%) of the orbital that ωB97X-D3(BJ)'s ion lacks is moved to ωB97M-V's vertical ionisation energy, as is any that lies above that, and the others keep Hartree–Fock's energies, which are often too deep. The rates depend strongly on those levels, so they're rougher than the peak. It's the total over all the ions that a collision gives, but leaves out excitation followed by autoionisation. Orbitals of like energies are listed together. Atoms beyond Ne have that basis uncontracted, and SBKJC core potentials, after Huo and Kim (Chem. Phys. Lett. 319, 576). Ionisation from those cores is left out.", "on_G₀W₀'s_levels": "The same sum, on ωB97X-D3(BJ)'s orbitals in that basis, with their binding energies from PySCF's G₀W₀ (density-fitted, by analytic continuation), and with no level moved. Each estimates a band of the photoelectron spectrum, without spin–orbit coupling, though beyond about 20 eV a real band often breaks up into satellites. Levels that DFT puts deeper than 40 eV only keep DFT's energies, and are marked so. A level's make-up is Löwdin's, in the free atoms' orbitals. Each spin has levels of its own, which only roughly stand for the ion's multiplets.", "dipole_and_polarisability": "ωB97M-V without its VV10 term, in PySCF, with all electrons in x2c-TZVPPall and diffuse functions. The polarisability is the electronic part alone, from the dipole in small static fields."}, "checks_against_measurements": ["On 1 measured peak cross section of a transition metal's compound, BEB on Hartree–Fock's levels is off by 0.30 Å² (2.0%), but that is too few to judge. BEB on G₀W₀'s levels is off by 9.7%.", "The rates, and the cross sections away from the peak, aren't checked.", "On 23 measured first photoelectron bands of transition metals' compounds (mostly closed shells), G₀W₀ is off by a mean of 0.25 eV (2.6%) and at most 0.7 eV, which passes the limit of 5% that was set beforehand. Their deeper levels aren't checked.", "On 16 measured polarisabilities (of hydrides, halides, three metallocenes and OsO4), ωB97M-V is off by a mean of 0.31 Å³ (3.6%), which passes the limit of 6% that was set beforehand, as do its trends. It had no case like this one, so this counts as unchecked."], "vertical_ionisation_energy_eV": {"ωB97M-V": 8.0, "PBE0-D3(BJ)": 7.63, "r²SCAN-D4": 7.54, "B2GP-PLYP-D3(BJ)": 7.85, "CCSD(T)": 7.81}, "Hartree–Fock_orbitals_[binding_eV,kinetic_eV,electrons]": [[6.3, 10.2, 1, "moved to the ionisation energy"], [10.0, 28.8, 1], [10.9, 60.7, 1], [11.7, 57.4, 1], [12.5, 51.3, 2], [13.6, 56.0, 1], [14.6, 59.8, 1], [15.1, 56.6, 1], [15.5, 53.0, 1], [18.2, 53.2, 1], [18.6, 51.2, 1], [35.5, 74.2, 2], [54.1, 54.7, 2], [55.2, 53.6, 1], [62.1, 52.6, 3], [98.3, 40.3, 1], [103.5, 38.9, 1], [559.3, 794.5, 2]], "BEB_cross_section_Å²": {"8 eV": 0.000466, "10 eV": 0.408, "12 eV": 0.958, "15 eV": 1.94, "20 eV": 3.53, "30 eV": 5.51, "50 eV": 6.88, "70 eV": 7.13, "100 eV": 6.92, "200 eV": 5.58, "500 eV": 3.35, "1000 eV": 2.06}, "its_peak": {"eV": 72, "Å²": 7.13}, "BEB_rate_coefficient_for_Maxwellian_electrons_m³_per_s": {"kT = 2 eV": {"value": 5e-16, "with_the_methods'_highest_and_lowest_ionisation_energies": [5e-16, 6.6e-16]}, "kT = 3 eV": {"value": 2.9e-15, "with_the_methods'_highest_and_lowest_ionisation_energies": [2.9e-15, 3.5e-15]}, "kT = 5 eV": {"value": 1.4e-14, "with_the_methods'_highest_and_lowest_ionisation_energies": [1.4e-14, 1.6e-14]}, "kT = 10 eV": {"value": 6e-14, "with_the_methods'_highest_and_lowest_ionisation_energies": [6e-14, 6.4e-14]}}, "on_G₀W₀'s_levels": {"G₀W₀_levels_[binding_eV,kinetic_eV,electrons,make-up]": [[7.1, 17.7, 1, "79% Re 6s"], [8.9, 57.8, 1, "68% Re 5d, 29% O 2p"], [9.1, 25.0, 1, "67% Re 6s, 29% Re 5d"], [9.6, 54.1, 1, "83% Re 5d"], [9.9, 49.7, 2, "100% Re 5d"], [12.2, 56.1, 1, "88% O 2p"], [13.0, 60.3, 1, "83% O 2p"], [13.4, 56.6, 2, "72% O 2p, 26% Re 5d"], [17.0, 54.3, 2, "70% O 2p"], [30.8, 75.1, 2, "74% O 2s"], [50.9, 54.1, 3, "99% Re 5p", "DFT's"], [54.0, 53.3, 3, "99% Re 5p", "DFT's"], [89.5, 40.6, 1, "99% Re 5s", "DFT's"], [91.8, 40.1, 1, "99% Re 5s", "DFT's"], [523.3, 793.9, 2, "100% O 1s", "DFT's"]], "BEB_cross_section_Å²": {"8 eV": 0.205, "10 eV": 0.811, "12 eV": 1.79, "15 eV": 3.22, "20 eV": 5.17, "30 eV": 7.39, "50 eV": 8.83, "70 eV": 9.01, "100 eV": 8.62, "200 eV": 6.81, "500 eV": 4.02, "1000 eV": 2.45}, "its_peak": {"eV": 66, "Å²": 9.02}, "BEB_rate_coefficient_for_Maxwellian_electrons_m³_per_s": {"kT = 2 eV": 9.8e-16, "kT = 3 eV": 5e-15, "kT = 5 eV": 2.2e-14, "kT = 10 eV": 8.5e-14}, "agreement": "Its first level, at 7.06 eV, is 9% below ωB97M-V's vertical ionisation energy without its spin–orbit shift. Its peak is 27% above that on Hartree–Fock's levels, and its rate at kT = 3 eV is 73% above theirs."}, "in_ωB97M-V": {"dipole_moment_D": 1.42, "mean_polarisability_Å³": 9.54}, "atoms_in_ωB97X-D3(BJ)_Å": "Re 0.000 0.000 0.000; O 0.658 -0.278 1.728; H 1.282 -1.009 1.818", "run_times": ["ωB97X-D3(BJ) relaxations of a neutral species, with its vibrations, and its single points in four functionals and with spin–orbit coupling, and its ions at that structure, its Hartree–Fock orbitals and its dipole in small fields, in PySCF (3 atoms): 495 s on 4 vCPUs (AMD EPYC).", "ωB97X-D3(BJ) single points of a neutral and its cation, with the neutral's Hartree–Fock orbitals and G0W0 levels, in PySCF (3 atoms): 17 s on 4 vCPUs (AMD EPYC)."]}